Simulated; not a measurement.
{"formula": "Mg2Ga2SeS4", "space_group": "P-3m1", "property": "point defect", "of": {"defect": "Li on Mg's site"}, "method": {"name": "r²SCAN+rVV10 supercell at one k-point, searched from several starting structures in PBEsol, corrected for its size, and set against HSE06's band edges", "program": "VASP 6.6.1, with our DFT code for the band edges and the permittivity, and pydefect 0.10.1 for the correction", "known_error": "Twenty-four acceptors' levels were 0.26 eV from measured ones on average, and mostly too deep; formation energies were 0.5 eV off for Schottky and Frenkel pairs, nearly all in halides, and a like calculation of neutral oxygen vacancies was 0.8 eV off."}, "notes": ["Charges from +1 to −1 were calculated, in a supercell of 63 atoms whose images lie 9.9 Å apart. There, at one mean-value k-point, away from Γ, VASP relaxed nine defect structures with PBEsol, and then, with r²SCAN+rVV10, the best at each charge that the defect held. A relaxation stops, often at its first step in the second functional, once it is predicted to gain under 4 meV more in the first or 8 meV in the second, and that gain is counted. One that runs out of steps may have up to 50 meV left. The size correction (after Kumagai and Oba) uses a static permittivity of 7.3 to 10.8 by axis.", "Only the nearest neighbours are listed, so longer bonds may be left out."], "caution": "Some of these results are doubtful; see the notes after them.", "values": {"host_band_gap_eV": 1.34, "stable_charges": [0, -1], "transition_levels": [{"charges": "0/-1", "above_valence_band_eV": 0.16, "below_conduction_band_eV": 1.18, "kind": "shallow acceptor"}], "formation_energy_with_fermi_level_at_valence_band_top_eV": {"0": 1.02, "-1": 1.18}, "formation_energy_with_fermi_level_in_mid_gap_eV": 0.51, "growth_for_these_energies": {"favours_the_defect": "most", "chemical_potentials_from_elements_at_0_K_eV": {"Li": -2.55, "Mg": -3.21}, "in_equilibrium_with": ["the phases into which the crystal would decompose, in its place", "elemental Se", "solid MgS from the Materials Project", "solid MgGa₂S₄ from the Materials Project", "solid Mg₃Ga₄Se₄S₅ from our own calculations", "solid LiGaS₂ from the Materials Project"]}}, "structure": {"cell": {"a": 3.734, "c": 15.343}, "sites": [["Mg", "2d", "1/3", "2/3", 0.1056], ["Ga", "2d", "1/3", "2/3", 0.6661], ["Se", "1a", 0, 0, 0], ["S", "2d", "1/3", "2/3", 0.3971], ["S", "2d", "1/3", "2/3", 0.8084]], "relaxed_in": "r²SCAN+rVV10", "starting_structure": "a calculated one, made by putting other elements into a structure from the Materials Project or the Crystallography Open Database and relaxing it with the learned potential PET-OMat"}, "ground_state": {"method": "r²SCAN+rVV10", "program": "our DFT code", "energy_above_hull_meV_per_atom": 42, "magnetic_order": "none"}, "notes_on_the_results": {"notes": ["Aligned by the mean electrostatic potential, HSE06's valence-band top lies 0.27 eV below r²SCAN+rVV10's, and its conduction-band bottom 0.19 eV above r²SCAN+rVV10's, whose gap is 0.88 eV with the supercell's settings. Unless it is said below, a deep level stays put while those edges move, so its depth changes by that edge's shift.", "The level (0/−1) is shallow: no deeper state of its hole was found by a search that began in PBEsol, and a hydrogen-like model with a calculated band mass of 1.1 free-electron masses binds it by roughly 0.16 eV.", "At a charge of −1, it has 3 S at 2.48 Å and 3 Se at 2.71 Å, where Mg had 3 S at 2.53 Å and 3 Se at 2.70 Å.", "These energies put the crystal 42 meV per atom above its competing phases of other formulas, so it is taken as level with them, which narrows the chemical potentials' range or fixes them.", "With the Fermi level at the valence-band top, the formation energy is 2.21 eV at a charge of +1. By these runs that charge is never stable, and in a larger cell the defect may not keep it.", "With the Fermi level less than 0.16 eV below the conduction-band bottom its energy is below zero, so it would form until it had pushed the Fermi level back.", "The remaining notes are on the crystal's structure and ground state.", "At its size, the gap in r²SCAN+rVV10 is typically 20 to 40% too narrow, by our tests, and can be under half the real one."]}, "run_times": {"this_property": ["Our DFT code, r²SCAN single point (9 atoms, 72 k-points): 4 s on 4 vCPUs (Intel Xeon 6975P-C).", "Our DFT code, r²SCAN single point (9 atoms, 300 k-points): 3 s on 16 vCPUs (AMD EPYC).", "Our DFT code, r²SCAN single point with band energies, 3 runs (9 atoms, 144 k-points): from 10 s (bands at 4 k-points) to 38 s (bands at 95 k-points) on 4 vCPUs, summing to 61 s.", "Our DFT code, HSE06 single point (9 atoms, 98 k-points): 23 s on 16 vCPUs (Intel Xeon).", "Our DFT code, r²SCAN DFPT Γ-point phonons, permittivity and Born charges with their ground state (9 atoms, 144 k-points, 432-point k-mesh for the density and further k-points of its own for the field's response): 3.1 min on 4 vCPUs (Intel Xeon 6975P-C).", "pydefect, finite-size charge corrections, 8 runs: 2 to 4 s each on 4 vCPUs (AMD EPYC), summing to 19 s.", "Its runs, timed or not, include those on the perfect crystal, and any on an element, but not those behind its hull of competing phases."]}}